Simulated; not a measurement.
{"formula": "Tb4FeGa6Ge6", "space_group": "Im-3m", "property": "phonon spectrum", "method": {"name": "harmonic phonons by finite displacements in r²SCAN", "program": "Our DFT code for the forces and phonopy 4.13 for the interpolation, with our own scripts for the force constants and sums", "known_error": "In our tests on crystals that r²SCAN makes magnetic metals, the highest optical frequency at Γ, without any longitudinal shift, was typically 4% from the measured one and at worst 19% (12 crystals), but it gave a stable ferromagnet (hcp Co) a large imaginary mode in two programs."}, "notes": ["The force constants are from frozen waves at 3 distinct wavevectors, on a superlattice that is at least 14 Å across.", "The electrons are smeared by 0.15 eV, which weakens any anomaly that comes from the Fermi surface.", "The sums over the modes are given whether or not the crystal survives to each temperature, and leave out anharmonicity, thermal expansion, the electrons' part and the spins' part.", "The sums also lack the part of the 4f electrons that are held in the core.", "The k-points can move a metal's low modes far: in our tests a denser mesh raised one by half in one metal, and made a large imaginary one real in another.", "An instability that the Fermi surface causes between the calculated wavevectors could be missed, as could a weak one to a uniform strain.", "The Debye temperature is that of a Debye spectrum with the same mean frequency, and can lie far from the usual one, which rests on the sound waves.", "The dispersion's lines are in the reciprocal axes of the conventional cell, and run from Γ up to the wave that doubles the primitive cell. A point with * is interpolated, which is least sure for the lowest branches, and can make a real mode imaginary.", "Our tests of these vibrations against measurement had no crystal with a partly filled 4f shell in the core.", "The remaining notes are on the crystal's structure and ground state.", "Tb is calculated as trivalent, with its 4f electrons held in the core, so their moment and levels are left out. Its PAW file is pslibrary's, regenerated with an added f projector that was set by agreement with VASP.", "r²SCAN puts the magnetic metals Cr, Fe and Co too low in energy beside many of their compounds, so one that has been made can seem unstable, most of all where that element is among its competing phases.", "r²SCAN can give a metal moments that are too large, or that the real one lacks, and can choose the wrong order."], "values": {"has_imaginary_modes": false, "highest_frequency_cm-1": 203, "optical_frequencies_at_gamma_cm-1": [58, 58, 58, 73, 73, 73, 78, 80, 89, 89, 89, 93, 93, 109, 109, 109, 112, 112, 124, 124, 124, 129, 129, 129, 136, 136, 136, 158, 158, 158, 164, 169, 169, 170, 170, 170, 173, 173, 173, 174, 174, 174, 188, 188, 188, 200, 200, 200], "frequencies_at_zone_boundary_cm-1": {"N": [41, 48, 50, 59, 62, 69, 73, 76, 78, 80, 80, 82, 85, 94, 94, 96, 98, 98, 107, 109, 124, 128, 129, 130, 131, 132, 132, 133, 134, 143, 146, 146, 148, 157, 159, 160, 166, 172, 172, 172, 173, 174, 176, 180, 180, 183, 185, 185, 196, 198, 203], "H": [47, 47, 47, 71, 76, 76, 76, 83, 83, 83, 84, 84, 87, 87, 87, 89, 89, 89, 101, 101, 122, 125, 125, 125, 143, 143, 143, 146, 146, 146, 148, 148, 148, 153, 153, 155, 155, 155, 163, 163, 163, 168, 176, 176, 176, 193, 193, 193, 203, 203, 203]}, "dispersion_cm-1": {"(ζ, 0, 0)": {"ζ = 0": [0, 0, 0, 58, 58, 58, 73, 73, 73, 78, 80, 89, 89, 89, 93, 93, 109, 109, 109, 112, 112, 125, 125, 125, 129, 129, 129, 136, 136, 136, 158, 158, 158, 164, 169, 169, 170, 170, 170, 173, 173, 173, 174, 174, 174, 188, 188, 188, 200, 200, 200], "ζ = 1/2*": [43, 43, 59, 61, 61, 61, 68, 74, 78, 78, 84, 88, 89, 89, 91, 92, 99, 100, 102, 102, 125, 127, 128, 128, 131, 131, 140, 140, 140, 141, 143, 151, 151, 158, 158, 161, 161, 168, 169, 170, 173, 173, 181, 181, 183, 184, 184, 184, 197, 202, 202], "ζ = 1": [47, 47, 47, 71, 76, 76, 76, 83, 83, 83, 84, 84, 87, 87, 87, 89, 89, 89, 101, 101, 122, 125, 125, 125, 143, 143, 143, 146, 146, 146, 148, 148, 148, 153, 153, 155, 155, 155, 163, 163, 163, 168, 176, 176, 176, 193, 193, 193, 203, 203, 203]}, "(ζ, ζ, 0)": {"ζ = 0": [0, 0, 0, 58, 58, 58, 73, 73, 73, 78, 80, 89, 89, 89, 93, 93, 109, 109, 109, 112, 112, 125, 125, 125, 129, 129, 129, 136, 136, 136, 158, 158, 158, 164, 169, 169, 170, 170, 170, 173, 173, 173, 174, 174, 174, 188, 188, 188, 200, 200, 200], "ζ = 1/4*": [27, 33, 53, 56, 59, 62, 64, 71, 76, 80, 86, 89, 89, 89, 91, 93, 101, 102, 109, 112, 117, 124, 127, 128, 129, 129, 134, 139, 139, 139, 148, 151, 154, 161, 161, 162, 169, 170, 173, 173, 174, 176, 177, 179, 180, 183, 184, 187, 199, 199, 201], "ζ = 1/2": [41, 48, 50, 59, 62, 69, 73, 76, 78, 80, 80, 82, 85, 94, 94, 96, 98, 98, 107, 109, 124, 128, 129, 130, 131, 132, 132, 133, 134, 143, 146, 146, 148, 157, 159, 160, 166, 172, 172, 172, 173, 174, 176, 180, 180, 183, 185, 185, 196, 198, 203]}, "(ζ, ζ, ζ)": {"ζ = 0": [0, 0, 0, 58, 58, 58, 73, 73, 73, 78, 80, 89, 89, 89, 93, 93, 109, 109, 109, 112, 112, 125, 125, 125, 129, 129, 129, 136, 136, 136, 158, 158, 158, 164, 169, 169, 170, 170, 170, 173, 173, 173, 174, 174, 174, 188, 188, 188, 200, 200, 200], "ζ = 1/2*": [56, 56, 56, 58, 58, 58, 62, 62, 78, 79, 79, 79, 92, 92, 92, 105, 105, 105, 121, 121, 121, 127, 127, 127, 132, 132, 132, 132, 132, 132, 141, 154, 154, 154, 154, 154, 167, 167, 167, 174, 174, 174, 176, 183, 183, 183, 186, 186, 196, 196, 196], "ζ = 1": [47, 47, 47, 71, 76, 76, 76, 83, 83, 83, 84, 84, 87, 87, 87, 89, 89, 89, 101, 101, 122, 125, 125, 125, 143, 143, 143, 146, 146, 146, 148, 148, 148, 153, 153, 155, 155, 155, 163, 163, 163, 168, 176, 176, 176, 193, 193, 193, 203, 203, 203]}}, "density_of_states": {"bin_width_cm-1": 20, "percent_of_modes": [0, 1, 7, 10, 15, 6, 16, 13, 18, 11, 3]}, "mean_frequency_cm-1": 128, "mean_frequency_by_element_cm-1": {"Tb": 97, "Fe": 159, "Ga": 130, "Ge": 141}, "debye_temperature_of_the_mean_frequency_K": 245, "widest_gap_cm-1": 0, "zero_point_energy_meV_per_atom": 23.8, "vibrational_free_energy_meV_per_atom": {"50 K": 23, "100 K": 18, "200 K": -6, "298 K": -42, "600 K": -195, "1000 K": -457}, "vibrational_entropy_J_per_K_mol_atoms": {"50 K": 5.1, "100 K": 15.2, "200 K": 29.9, "298 K": 39.4, "600 K": 56.5, "1000 K": 69.1}, "isochoric_heat_capacity_J_per_K_mol_atoms": {"50 K": 10.0, "100 K": 18.7, "200 K": 23.1, "298 K": 24.1, "600 K": 24.7, "1000 K": 24.9}, "isochoric_specific_heat_at_298_K_J_per_g_K": 0.265, "mean_on_site_force_constant_N_per_m": {"Tb": 106, "Fe": 91, "Ga": 76, "Ge": 92}, "rms_displacement_along_one_axis_at_298_K_Å": {"Tb": 0.093, "Fe": 0.092, "Ga": 0.1, "Ge": 0.092}, "rms_displacement_along_one_axis_at_0_K_Å": {"Tb": 0.036, "Fe": 0.047, "Ga": 0.046, "Ge": 0.043}}, "structure": {"cell": {"a": 8.592}, "sites": [["Tb", "8c", 0.25, 0.25, 0.25], ["Fe", "2a", 0, 0, 0], ["Ga", "12d", 0.25, 0, 0.5], ["Ge", "12e", 0.2916, 0, 0]], "relaxed_in": "r²SCAN", "starting_structure": "a calculated one from the Materials Project"}, "ground_state": {"method": "r²SCAN", "program": "our DFT code", "energy_above_hull_meV_per_atom": 73, "magnetic_order_without_4f_moments": "antiferromagnetic"}, "notes_on_the_results": {"notes": ["The zone's boundary is listed only where a wave doubles the cell. The softest mode there has 54% of its kinetic energy on Tb, 23% on Ge and 23% on Ga, and moves the atoms mostly across the wavevector. Tb moves furthest.", "The spectrum has no gap wider than 6 cm⁻¹.", "The forces are those of its calculated antiferromagnetic order at 0 K."]}, "run_times": {"this_property": ["Our DFT code, r²SCAN single point, 10 runs (34 atoms, 128 k-points, spin-polarised): 60 s to 14 min each on 16 vCPUs (Intel Xeon), summing to 93 min.", "Our DFT code, r²SCAN single point, 9 runs (68 atoms, 64 k-points, spin-polarised): 8.3 to 14 min each on 32 vCPUs (Intel Xeon), summing to 1.7 h.", "phonopy, phonon spectrum and thermal properties from given force constants (17 atoms): 2 s on 4 vCPUs (AMD EPYC).", "phonopy, phonon density of states from given force constants (17 atoms): 1 s on 4 vCPUs (AMD EPYC).", "phonopy, phonon dispersion from given force constants (17 atoms): 1 s on 4 vCPUs (AMD EPYC).", "Together these used 80 vCPU-hours."]}}